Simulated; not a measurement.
{"title": "The resistivity that dilute C adds to AuAl2", "method": "Plane-wave PAW DFT in our DFT code, at 570 eV with a Fermi–Dirac smearing of 0.1 eV. In a small cell of 81 sites, r²SCAN relaxed each defect from one or more shaken starts with no symmetry, and the lowest end was searched for lower electronic and magnetic states in each functional but LAK, which is run without spin, and only where r²SCAN finds no moment. A moment that gains under 0.01 eV is dropped. That form, and up to two within 0.2 eV of it, were then relaxed with their symmetry held in a large cell of 192 sites at the crystal's own lattice, which chose between them. The resistivity is that of a lone defect in the infinite metal, to all orders in the large cell's self-consistent potential (on 3×3×3 k-points), and is averaged over its equivalent sites and orientations. One at.% is one defect for each 100 of the crystal's atoms. At the Al site, a separate search in that small cell began with the guest in holes beside the empty site, or in the place of an unlike neighbour that had moved onto it. A few of its lowest new ends were further starts, and were ranked in the large cell too. One is taken if it's lower by about 0.02 eV or more. At the Al site, a lower form of another sort, with the guest well off that site or a host atom off its own, is given separately, as a pair. Its gain is from the final runs, while the energies of the next lowest ends are the relaxations', so the two can differ. PBEsol, RPBE and LAK take the same structure, scaled to their own volume of the crystal. It's the cold, dilute limit, with no phonons, clusters or Kondo effect, and with no spin–orbit coupling unless that is named.", "our tests": "In our r²SCAN tests on about ten symmetric defects in six good metals, a denser mesh or a smearing of 0.04 eV changed the resistivity by at most 2%, and a cell of half the size by at most 4% (or 5% for one very weak scatterer). On 28 impurities' places, about twice as many fresh starts of the same kinds found nothing lower by more than about 0.01 eV, but other kinds of start often did. The functionals' spread is no bound on the error. Every guest between the sites also had a separate search, which began with it in a host atom's place. That found a lower form for about one in twelve, all in compounds, and their records give that form or tell of it. About half of all the guests between the sites also had a wider search in VASP, which led to a form lower than ours for about 4% of them, so some of the rest probably have one too. Where H, B, C, N, O, F, P, S, Cl or Ar stands for a host atom, it was also searched from farther off that site. That found a lower form or pair at about one site in five, as their records say. Other guests had that search only in a few roomy hosts. About 600 of the searched sites also had a wider search in VASP, which led to a still lower form or pair at about 4% of them, so some of the rest probably have one too.", "lab check": "This method passed its lab check on elemental metals. The main method differed from the measured residual resistivities of 67 solutes and vacancies, in 12 elemental metals, by 30% on average, where our limit for passing is 35%. The 6 vacancies were off by a factor of 1.6 on average (5 too high), and the 12 solutes in cobalt by a factor of 1.6 on average (11 too low). The worst was a magnetic solute, too low by a factor of 4.9 in r²SCAN, but within a quarter in three other functionals. The main method differed from 6 less certain values, among them Ru's only two, by a factor of 2.3 on average. We found no measurement for Rh, Ir or a compound.", "host": {"formula": "AuAl2", "structure": "fluorite", "space group": "Fm-3m (225)", "a, b and c in r²SCAN, Å": [6.012, 6.012, 6.012]}, "defects": [{"defect": "C between the sites", "the added resistivity in the dilute limit, in µΩ·cm per at.%, as a mean over directions": {"r²SCAN": 17.0, "PBEsol": 16.7, "RPBE": 16.7, "LAK": 16.9}, "the methods' range, as % of their mean": 2, "that resistivity from the small cell, in r²SCAN": {"relaxed": 16.8, "relaxed, with spin–orbit coupling": 19.9}, "the relaxed defect, in r²SCAN": {"nearest atoms' distances from it, Å (and those of their sites in the perfect crystal)": ["4 Al at 2.03 (2.13)", "1 Au at 2.10 (1.48)"], "largest move of a host atom, Å": 0.63, "swelling of the crystal at a fixed number of sites, Å³, from the stress": 11.1, "Bader charge, e": -2.56, "host atoms' median Bader charges, e": {"Al": 1.91, "Au": -3.82}}, "search": {"starts": 7, "of which ended in this form": 5, "next lowest ends, in r²SCAN": [{"eV higher, in the small cell": 0.85, "nearest atoms": {"Al": 2, "Au": 2}, "shortest distance, Å": 1.87}]}, "doubts": ["Some of these results are doubtful; see the notes after them."], "notes_on_the_results": {"doubts": ["Spin–orbit coupling, which these values lack, raises the small cell's by 18%."]}}, {"defect": "C on the Al site", "the added resistivity in the dilute limit, in µΩ·cm per at.%, as a mean over directions": {"r²SCAN": 4.98, "PBEsol": 5.15, "RPBE": 5.58, "LAK": 5.02}, "the methods' range, as % of their mean": 12, "that resistivity from the small cell, in r²SCAN": {"relaxed": 5.51, "with the host's atoms left on their sites": 5.65, "relaxed, with spin–orbit coupling": 6.92}, "the relaxed defect, in r²SCAN": {"nearest atoms' distances from it, Å (and those of their sites in the perfect crystal)": ["4 Au at 2.50 (2.60)", "6 Al at 3.00 (3.01)"], "largest move of a host atom, Å": 0.1, "swelling of the crystal at a fixed number of sites, Å³, from the stress": -9.2, "Bader charge, e": -0.61, "host atoms' median Bader charges, e": {"Al": 1.91, "Au": -3.81}}, "search": {"starts": 6, "of which ended in this form": 6}, "doubts": ["Some of these results are doubtful; see the notes after them."], "notes_on_the_results": {"doubts": ["Spin–orbit coupling, which these values lack, raises the small cell's by 26%.", "In r²SCAN it's only metastable, since the same atoms are 1.89 eV lower as a pair: C at a vacancy of Au, near Au on the Al site."]}}, {"defect": "C on the Au site", "the added resistivity in the dilute limit, in µΩ·cm per at.%, as a mean over directions": {"r²SCAN": 12.7, "PBEsol": 12.5, "RPBE": 12.4, "LAK": 12.7}, "the methods' range, as % of their mean": 2, "that resistivity from the small cell, in r²SCAN": {"relaxed": 12.2, "with the host's atoms left on their sites": 9.1, "relaxed, with spin–orbit coupling": 14.7}, "the relaxed defect, in r²SCAN": {"nearest atoms' distances from it, Å (and those of their sites in the perfect crystal)": ["2 Al at 2.18 (2.26)", "4 Al at 2.38 (2.64)"], "largest move of a host atom, Å": 0.27, "distance from the site's middle, Å": 0.43, "swelling of the crystal at a fixed number of sites, Å³, from the stress": -15.4, "Bader charge, e": -2.86, "host atoms' median Bader charges, e": {"Al": 1.9, "Au": -3.81}}, "search": {"starts": 6, "of which ended in this form": 4, "next lowest ends, in r²SCAN": [{"eV higher, in the large cell": 0.01, "nearest atoms": {"Al": 5}, "shortest distance, Å": 2.14}]}, "doubts": ["Some of these results are doubtful; see the notes after them."], "notes_on_the_results": {"doubts": ["Spin–orbit coupling, which these values lack, raises the small cell's by 20%.", "Another form lies within 0.04 eV, and may be the real one."]}}], "lower pairs": [{"defect": "C at a vacancy of Au, near Au on the Al site", "the added resistivity in the dilute limit, in µΩ·cm per at.%, as a mean over directions": {"r²SCAN": 16.2, "PBEsol": 15.6, "RPBE": 15.6, "LAK": 16.3}, "the methods' range, as % of their mean": 4, "its energy less that of C on the Al site, which has the same atoms, eV": {"r²SCAN": -1.89, "PBEsol": -1.75, "RPBE": -1.83}, "that resistivity from the small cell, in r²SCAN": {"relaxed": 15.9, "relaxed, with spin–orbit coupling": 19.1}, "the relaxed defect, in r²SCAN": {"nearest atoms' distances from it, Å (and those of their sites in the perfect crystal)": ["1 Al at 2.08 (2.19)", "2 Al at 2.08 (2.23)", "1 Al at 2.09 (2.27)", "1 Au at 2.36 (0.82)"], "largest move of a host atom, Å": 1.75, "distance from the site's middle, Å": 3.12, "its distance from the nearest site, which is Au's, Å": 0.82, "host atoms that moved over 1 Å": ["Au by 1.75 Å, to 0.89 Å from the nearest site, which is Al's"], "swelling of the crystal at a fixed number of sites, Å³, from the stress": -9.4, "Bader charge, e": -2.55, "host atoms' median Bader charges, e": {"Al": 1.91, "Au": -3.81}}, "search": {"starts": 7, "of which ended in this form": 1, "next lowest ends, in r²SCAN": [{"eV higher, in the large cell": 1.88, "nearest atoms": {"Au": 4, "Al": 6}, "shortest distance, Å": 2.5}]}, "doubts": ["Some of these results are doubtful; see the notes after them."], "notes_on_the_results": {"doubts": ["A host atom has moved 1.75 Å from its site, so the method is less reliable for it.", "Spin–orbit coupling, which these values lack, raises the small cell's by 20%."]}}], "where it sits": {"about": "Each place's energy over the lowest one's, in eV, with any host atom that it replaces returned to the crystal. Vibrations are left out, and this doesn't say how much dissolves. Those of the lower pairs that have a displaced host atom are left out of all this, and can be the lowest near a bound. The energies depend on the host's chemical potentials, and are given at the two outer bounds, where one of its own point defects costs nothing. A compound that forms a second phase first can stop an eV or more short of either. A functional is left out if those defects lack it, or if in it they would form by themselves. A place that is lowest at both bounds is lowest at any composition, and otherwise these don't settle it.", "at the bound that is rich in Au": {"between the sites": {"r²SCAN": 0.0, "PBEsol": 0.0, "RPBE": 0.0}, "on the Al site": {"r²SCAN": 1.73, "PBEsol": 1.6, "RPBE": 1.72}, "on the Au site": {"r²SCAN": 0.66, "PBEsol": 0.49, "RPBE": 0.6}}, "at the bound that is rich in Al": {"between the sites": {"r²SCAN": 1.19, "PBEsol": 1.25, "RPBE": 0.92}, "on the Al site": {"r²SCAN": 3.85, "PBEsol": 3.73, "RPBE": 3.4}, "on the Au site": {"r²SCAN": 0.0, "PBEsol": 0.0, "RPBE": 0.0}}, "halfway between those": {"between the sites": {"r²SCAN": 0.27, "PBEsol": 0.38, "RPBE": 0.16}, "on the Al site": {"r²SCAN": 2.46, "PBEsol": 2.42, "RPBE": 2.26}, "on the Au site": {"r²SCAN": 0.0, "PBEsol": 0.0, "RPBE": 0.0}}}, "series": ["The resistivity of C between the sites in conductors for wiring", "The resistivity of foreign atoms between the sites of AuAl2", "The resistivity of C in place of an atom in conductors for wiring", "The resistivity of foreign atoms on the Al site of AuAl2", "The resistivity of foreign atoms on the Au site of AuAl2", "The resistivity of C paired with a vacancy or a displaced atom in conductors for wiring"], "structures, in r²SCAN": {"crystal": {"primitive vectors, Å": [[0.0, 3.0062, 3.0062], [3.0062, 0.0, 3.0062], [3.0062, 3.0062, 0.0]], "atoms, Å": ["Al 1.5031 1.5031 1.5031", "Al 4.5093 4.5093 4.5093", "Au 0 0 0"], "supercell, in primitive vectors": [[4, 0, 0], [0, 4, 0], [0, 0, 4]]}, "C between the sites": {"place in the crystal, Å": [3.006, 4.537, 3.006], "nearest atoms, from there": ["C 0 0 0", "Al 1.432 -0.184 1.432", "Al 1.432 -0.184 -1.432", "Al -1.432 -0.184 -1.432", "Al -1.432 -0.184 1.432", "Au 0 2.104 0", "Au 0 -1.614 -3.059", "Au 3.059 -1.614 0", "Au -3.059 -1.614 0", "Au 0 -1.614 3.059", "Al -1.511 -3.1 -1.511", "Al -1.511 -3.1 1.511", "Al 1.511 -3.1 1.511", "Al 1.511 -3.1 -1.511", "Al 1.592 3.196 -1.592", "Al 1.592 3.196 1.592", "Al -1.592 3.196 1.592", "Al -1.592 3.196 -1.592", "Au 2.924 1.454 -2.924", "Au 2.924 1.454 2.924", "Au -2.924 1.454 -2.924", "Au -2.924 1.454 2.924", "Au 0 -4.576 0"]}, "C on the Al site": {"place in the crystal, Å": [1.503, 1.503, 1.503], "nearest atoms, from there": ["C 0 0 0", "Au -1.444 -1.444 -1.444", "Au 1.444 1.444 -1.444", "Au 1.444 -1.444 1.444", "Au -1.444 1.444 1.444", "Al 0 0 3", "Al 0 3 0", "Al -3 0 0", "Al 3 0 0", "Al 0 -3 0", "Al 0 0 -3", "Al 2.991 2.991 0.01", "Al -2.991 -2.991 0.01", "Al 2.991 0.01 2.991", "Al -0.01 -2.991 2.991", "Al -2.991 0.01 -2.991", "Al -0.01 2.991 -2.991", "Al 0.01 2.991 2.991", "Al -2.991 -0.01 2.991", "Al -2.991 2.991 -0.01", "Al 0.01 -2.991 -2.991", "Al 2.991 -0.01 -2.991", "Al 2.991 -2.991 -0.01"]}, "C on the Au site": {"place in the crystal, Å": [0.0, 0.0, 0.0], "nearest atoms, from there": ["C 0 0.307 -0.307", "Al 1.385 1.344 1.324", "Al -1.385 1.344 1.324", "Al 1.385 -1.324 -1.344", "Al -1.385 -1.324 -1.344", "Al -1.404 1.482 -1.482", "Al 1.404 1.482 -1.482", "Al -1.53 -1.574 1.574", "Al 1.53 -1.574 1.574", "Au 0 2.91 2.913", "Au 0 -2.913 -2.91", "Au 2.949 2.951 -0.011", "Au -2.949 0.011 -2.951", "Au -2.949 2.951 -0.011", "Au 2.949 0.011 -2.951", "Au -2.951 -2.954 -0.004", "Au 2.951 0.004 2.954", "Au -2.951 0.004 2.954", "Au 2.951 -2.954 -0.004", "Au 0 -3.003 3.003", "Au 0 3.013 -3.013", "Al 1.494 4.496 1.489", "Al -1.494 4.496 1.489", "Al 1.494 -1.489 -4.496", "Al -1.494 -1.489 -4.496"]}, "C at a vacancy of Au, near Au on the Al site": {"place of the site that lost its atom, Å": [1.503, 1.503, 1.503], "nearest atoms, from there": ["Au -0.327 -0.583 -0.583", "Au -1.502 1.444 1.444", "Au 1.521 1.508 -1.493", "Au 1.521 -1.493 1.508", "Al -0.001 -0.01 2.979", "Al -0.001 2.979 -0.01", "Al 2.99 -0.001 -0.001", "Al -3.004 -0.082 -0.082", "Al 0.088 -3.04 0.047", "Al 0.088 0.047 -3.04", "C -2.32 -1.473 -1.473", "Al -2.994 -2.887 -0.099", "Al -2.994 -0.099 -2.887", "Al -0.016 2.981 2.981", "Al 0.06 -2.982 -2.982", "Al -2.994 -0.025 2.984", "Al -2.994 2.984 -0.025", "Al -0.011 -2.996 3.006", "Al -0.011 3.006 -2.996", "Al 3.003 3.001 0.012", "Al 3.003 0.012 3.001", "Al 3.044 0.003 -3.006", "Al 3.044 -3.006 0.003", "Au -1.526 -4.445 1.429", "Au -1.526 1.429 -4.445", "Au 1.5 -1.505 -4.498", "Au 1.5 -4.498 -1.505", "Al -2.95 -2.882 -2.882"]}}, "run_times": ["r²SCAN relaxation of the perfect crystal in our DFT code (3 atoms): 7 s on 8 vCPUs (Intel Xeon).", "r²SCAN relaxations from several starts, without symmetry, in our DFT code, 4 runs (81 to 82 atoms): 358 to 2,604 s each on 16 vCPUs (AMD EPYC, Intel Xeon).", "r²SCAN search for lower electronic states in our DFT code, 4 runs (81 to 82 atoms): 283 to 810 s each on 16 vCPUs (AMD EPYC, Intel Xeon, Intel Xeon Platinum 8488C).", "PBEsol stresses of the perfect crystal, for its volume, in our DFT code (3 atoms): 10 s on 8 vCPUs (AMD EPYC).", "PBEsol search for lower electronic states in our DFT code, 4 runs (81 to 82 atoms): 169 to 389 s each on 16 vCPUs (AMD EPYC, AMD EPYC 9755, Intel Xeon, Intel Xeon 6975P-C).", "RPBE stresses of the perfect crystal, for its volume, in our DFT code (3 atoms): 10 s on 8 vCPUs (AMD EPYC).", "RPBE search for lower electronic states in our DFT code, 4 runs (81 to 82 atoms): 144 to 299 s each on 16 vCPUs (AMD EPYC, Intel Xeon).", "r²SCAN relaxation in our DFT code, 5 runs (192 to 193 atoms): 252 to 745 s each on 16 vCPUs (AMD EPYC, Intel Xeon).", "r²SCAN residual resistivity in our DFT code, 10 runs (81 to 193 atoms): 73 to 446 s each on 16 vCPUs (AMD EPYC, Intel Xeon).", "PBEsol residual resistivity in our DFT code, 4 runs (192 to 193 atoms): 202 to 565 s each on 16 vCPUs (AMD EPYC, Intel Xeon).", "RPBE residual resistivity in our DFT code, 4 runs (192 to 193 atoms): 200 to 604 s each on 16 vCPUs (AMD EPYC, Intel Xeon).", "LAK stresses of the perfect crystal, for its volume, in our DFT code (3 atoms): 8 s on 8 vCPUs (AMD EPYC).", "LAK residual resistivity in our DFT code, 4 runs (192 to 193 atoms): 229 to 492 s each on 16 vCPUs (AMD EPYC, Intel Xeon 6975P-C).", "r²SCAN+SOC residual resistivity in our DFT code (82 atoms): 670 s on 16 vCPUs (Intel Xeon 6975P-C).", "r²SCAN single point on the perfect supercell in our DFT code, 2 runs (81 to 192 atoms): 22 to 33 s each on 16 vCPUs (AMD EPYC 9755, Intel Xeon).", "PBEsol single point on the perfect supercell in our DFT code (192 atoms): 74 s on 16 vCPUs (Intel Xeon).", "RPBE single point on the perfect supercell in our DFT code (192 atoms): 66 s on 16 vCPUs (Intel Xeon).", "r²SCAN stresses of the perfect crystal, for its volume, in our DFT code (3 atoms): 8 s on 8 vCPUs (AMD EPYC).", "r²SCAN+SOC residual resistivity in our DFT code, in which at least one calculation stopped for want of memory, 3 runs: 479 to 568 s each on 16 vCPUs (AMD EPYC).", "r²SCAN+SOC residual resistivity in our DFT code, 3 runs (81 atoms): 31 to 35 s each on one H100."]}